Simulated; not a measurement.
{"formula": "ScAl3", "space_group": "R-3m", "property": "surface energy and work function", "of": {"face": "(1 0 -1 1)", "terminations": ["Sc, with Al at 0.09 Å beneath it as cut", "ScAl, with Sc at 1.09 Å beneath it as cut"]}, "method": {"name": "r²SCAN on a slab", "program": "dft", "known_error": "In our r²SCAN tests, work functions were 0.2 eV too low on average and up to 0.7 (37 faces of 16 crystals), and five elements' mean surface energies within 21% of measurement; compounds' are untested."}, "notes": ["The surface stress is rough: in our test on one face of a metal, it went from 0.8 to 1.9 N/m with the mesh and the thickness.", "The cut breaks 28.7 Sc–Al (2.87 to 2.92 Å) and 19.1 Al–Al (2.84 to 3.08 Å) bonds per nm², for the two new faces together.", "The slab's two sides differ, so its energy and stress are their means, and any pair of numbers is in the order of the terminations.", "The slab is bare and stoichiometric. A learned potential (PET-OMat) chose its cut and starting positions, from which r²SCAN relaxed it, with its middle held. A reconstruction may have been missed, and no other thickness was tried."], "structure": {"cell": {"a": 5.84, "c": 20.875}, "sites": [["Sc", "3a", 0, 0, 0], ["Sc", "6c", 0, 0, 0.222], ["Al", "9e", 0.5, 0, 0], ["Al", "18h", 0.1576, 0.8424, 0.5555]], "relaxed_in": "r²SCAN", "starting_structure": "a calculated one from the Alexandria database", "slab": {"atoms": 36, "thickness_A": 14.7, "surface_cell": {"a": 5.84, "b": 7.73, "gamma": 112.2}}}, "values": {"mean_surface_energy_J_per_m2": 1.36, "work_function_eV": [3.98, 3.64], "mean_tensile_surface_stress_averaged_over_directions_N_per_m": 1.4, "outer_atoms_move_out_from_slab_middle_A": [{"Sc": -0.04}, {"Al": -0.13, "Sc": -0.06}]}, "ground_state": {"method": "r²SCAN", "program": "dft", "energy_above_hull_meV_per_atom": 26, "magnetic_order": "none"}, "notes_on_the_results": {"notes": ["Another cut of this face gives 1.35 J/m².", "The remaining notes are on the crystal's structure and ground state.", "The crystal lies 26 meV per atom above another structure of this formula, one from the Materials Project in space group Pm-3m."]}, "run_times": {"this_property": ["The learned potential PET-OMat, first guess at the structure, which DFT may not use (12 atoms): 6 s on 4 vCPUs (AMD EPYC).", "The learned potential PET-OMat, screening and relaxations of candidate slabs, 3 runs (at most 112 atoms): from 53 s (1 face) to 3.2 min (13 faces) on 16 vCPUs (Intel Xeon), summing to 5.1 min.", "r²SCAN relaxation in a fixed cell, 4 runs (cell with vacuum): from 10 s (24 atoms, 49 k-points, 4 steps) to 52 s (72 atoms, 21 k-points, 5 steps) on 16 vCPUs (AMD EPYC), summing to 2.5 min.", "r²SCAN single point, 8 runs: from 8 s (12 atoms, 10×10×10 k-mesh) to 67 s (72 atoms, 40 k-points, cell with vacuum) on 16 vCPUs (AMD EPYC), summing to 4.7 min.", "Together these used 3.3 vCPU-hours.", "These runs were for 4 cuts of its faces together."]}}